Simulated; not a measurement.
{"formula": "C14H20Se4", "space_group": "P2_1/c", "property": "relaxed structure and formation energy", "method": {"name": "r²SCAN+rVV10", "program": "dft", "known_error": "On molecular and organic crystals with hydrogen in our tests, none with a Hubbard U, it put 14 formation energies 0.1 eV per atom below their measured enthalpies, and made volumes 5% too small, on average. Its competing phases and elements may have used any of our builds. Put on one zero, their energies agreed within 0.13 meV per atom in nine of ten, but about one magnetic run in fifty ended in another state."}, "notes": ["The hull is built from a list of measured and predicted phases of these elements, in the same method. Most of those were relaxed by a learned potential and then loosely by DFT, which in a few left the potential's cell as it was.", "The formation energy leaves out zero-point energy, which matters with so much hydrogen.", "The cohesive energy is relative to free atoms, and not to free molecules.", "An organic compound can lie far above the hull and still keep, since its bonds change only over high barriers.", "The groups are judged by their atoms' distances, and leave out bonds to metals.", "A label such as C1 counts that element's sites, in the structure's order.", "Our list of phases has no other structure of this formula, so none was compared.", "In a crystal of molecules, the gap in r²SCAN+rVV10 was typically 35 to 45% narrower than by G₀W₀ in our tests."], "values": {"formation_energy_eV_per_atom": 0.069, "energy_above_hull_meV_per_atom": 239, "cohesive_energy_eV_per_atom": 4.28, "band_gap_eV": 3.3, "gap_is_direct": false, "least_direct_gap_eV": 3.32, "density_g_per_cm3": 2.13, "volume_Å3_per_atom": 10.34, "magnetic_order": "none", "covalent_groups_of_non_metals_per_formula_unit": {"C14H20Se4": 1}, "dimensions_of_bonding": 0, "is_polar": false, "nearest_neighbours_Å": {"C–H": 1.09, "C–C": 1.22, "C–Se": 1.81}, "neighbours": {"C1 and C3": "2 H at 1.09 Å (108 to 109° apart), 1 C at 1.51 Å and 1 Se at 1.98 Å (C–C–Se 113 to 114°)", "C2, C4 and C5": "2 H at 1.09 to 1.10 Å (107° apart) and 2 C at 1.51 to 1.53 Å (C–C–C 111 to 112°)", "C6 and C7": "1 C at 1.22 Å and 1 Se at 1.81 Å (C–C–Se 174 to 176°)", "H1, H2, H3, H4, H5, H6, H7, H8, H9 and H10": "1 C at 1.09 to 1.10 Å", "Se1 and Se2": "2 C at 1.81 to 1.98 Å (99° apart)"}, "lowest_mixture_of_other_formulas": [{"formula": "CH4", "space_group": "I-43m", "share_of_atoms": 0.658, "formation_energy_eV_per_atom": -0.258, "structure_is_from": "the Materials Project"}, {"formula": "C", "share_of_atoms": 0.237}, {"formula": "Se", "share_of_atoms": 0.105}], "energy_above_that_mixture_meV_per_atom": 239}, "structure": {"cell": {"a": 4.494, "b": 17.211, "c": 10.164, "beta": 89.75}, "sites": [["C", "4e", 0.0193, 0.1929, 0.5032], ["C", "4e", 0.0368, 0.0758, 0.3575], ["C", "4e", 0.0492, 0.533, 0.6932], ["C", "4e", 0.2179, 0.1319, 0.4416], ["C", "4e", 0.2337, 0.0202, 0.2788], ["C", "4e", 0.4535, 0.6622, 0.6986], ["C", "4e", 0.4115, 0.2041, 0.725], ["H", "4e", 0.0875, 0.7291, 0.0713], ["H", "4e", 0.0951, 0.0717, 0.7506], ["H", "4e", 0.1002, 0.6093, 0.2111], ["H", "4e", 0.0905, 0.0003, 0.8749], ["H", "4e", 0.1178, 0.5428, 0.08], ["H", "4e", 0.1508, 0.6684, 0.9323], ["H", "4e", 0.3363, 0.0997, 0.5183], ["H", "4e", 0.3711, 0.5147, 0.8455], ["H", "4e", 0.3872, 0.054, 0.2173], ["H", "4e", 0.3877, 0.1602, 0.3806], ["Se", "4e", 0.2386, 0.2299, 0.1093], ["Se", "4e", 0.2882, 0.6, 0.5754]], "relaxed_in": "r²SCAN+rVV10", "before_relaxation": {"source": "a measured one from the Crystallography Open Database", "space_group": "P2_1/c", "cell": {"a": 4.637, "b": 17.219, "c": 10.4, "beta": 91.91}, "sites": [["C", "4e", 0.0443, 0.1934, 0.4994], ["C", "4e", 0.0457, 0.0769, 0.3533], ["C", "4e", 0.0499, 0.5331, 0.6917], ["C", "4e", 0.2276, 0.1323, 0.4383], ["C", "4e", 0.2302, 0.0205, 0.277], ["C", "4e", 0.4368, 0.6616, 0.7055], ["C", "4e", 0.4378, 0.2031, 0.7175], ["H", "4e", 0.0675, 0.7211, 0.0691], ["H", "4e", 0.0693, 0.0662, 0.7532], ["H", "4e", 0.0763, 0.6078, 0.2076], ["H", "4e", 0.083, 0.0012, 0.8628], ["H", "4e", 0.084, 0.5468, 0.0918], ["H", "4e", 0.0952, 0.6675, 0.9446], ["H", "4e", 0.3308, 0.1021, 0.5066], ["H", "4e", 0.3496, 0.5111, 0.8379], ["H", "4e", 0.3623, 0.0505, 0.2232], ["H", "4e", 0.3738, 0.1579, 0.3855], ["Se", "4e", 0.2667, 0.2305, 0.102], ["Se", "4e", 0.271, 0.5999, 0.5805]]}}, "measured": ["Measured at 200 K: a = 4.637 Å, b = 17.219 Å, c = 10.400 Å and β = 91.91° (Werz et al., Organic Letters, 2002; COD 1507430). The relaxed volume is 5.3% smaller. In the measured cell, the relaxed fractional coordinates put every atom but H within 0.16 Å of its measured place, and every H within 0.30 Å. A measured place of H is often rough, above all where it was found with X-rays, which hardly see H and put it too near the atom that it is bonded to."], "notes_on_the_results": {"notes": ["DFT reaches this structure both by itself and after a learned potential has taken the relaxation's first steps. No distortion of lower symmetry was looked for, except any that an order of spins or orbitals brings, so the crystal may be unstable against one.", "Its volume ends 5% smaller than in the measured structure from which it began. The calculation leaves out thermal and zero-point expansion.", "The strongest bonds, judged by their lengths, form separate C₁₄H₂₀Se₄ groups, and the shortest contact between those is H–H at 2.44 Å. Between atoms other than H it is C–C at 3.48 Å.", "The formation energy is relative to graphite, H₂ molecules and trigonal Se.", "No moments survive from a start with parallel spins.", "The band gap is indirect, from a point near k = (0.31, 0.05, 0.1) to the zone-boundary point k = (0.5, 0, 0). At their nearest, the two edges' k-points lie 0.28 Å⁻¹ apart. The least direct gap lies at the zone-boundary point k = (0.5, 0, 0). Here k is in the reciprocal axes of the conventional cell."]}, "run_times": {"relaxation_and_ground_state": ["The learned potential PET-MAD, first guess at the structure, which DFT may not use (76 atoms): 51 s on 4 vCPUs (AMD EPYC).", "r²SCAN+rVV10 single point, 2 runs (76 atoms, 12 k-points, spin-polarised): 17 to 18 s each on 16 vCPUs.", "r²SCAN+rVV10 relaxation, 5 runs (76 atoms): from 14 s (20 k-points, 2 steps) to 36 s (8 k-points, 7 steps) on 16 vCPUs (Intel Xeon), summing to 2.2 min.", "r²SCAN+rVV10 single point with band energies, 3 runs (76 atoms, 20 k-points): from 15 s (bands at 34 k-points) to 38 s (bands at 37 k-points) on 16 vCPUs, summing to 75 s.", "Together these used 68 vCPU-minutes."]}}